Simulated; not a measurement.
{"formula": "NbV4Ru5", "space_group": "P4/mmm", "property": "magnetic ground state among collinear orders", "method": {"name": "r²SCAN", "program": "dft", "known_error": "On metals of V to Ni other than oxides and halides in our tests, it told rightly whether a magnet has a net moment or is an antiferromagnet in 82 of 96, made strong magnets' net moments 14% too large on average, and gave moments to 13 of 22 that have no magnetic order. Its competing phases and elements may have used any of our builds. Put on one zero, their energies agreed within 0.13 meV per atom in nine of ten, but about one magnetic run in fifty ended in another state."}, "notes": ["The moments are spins alone, and a site's is that within a sphere whose radius is about 0.4 of its atom's shortest bond.", "A label such as V1 counts that element's sites, in the structure's order.", "Plain r²SCAN's moments in the antiferromagnetic metals that we tested were about right where the measured ones are large, but 1 to 2 μB too high where those are about 2 μB or less. Plain r²SCAN also gives moments, small or large, to many metals that have no magnetic order."], "caution": "Some of these results are doubtful; see the notes after them.", "structure": {"cell": {"a": 2.954, "c": 15.935}, "sites": [["Nb", "1a", 0, 0, 0], ["V", "2g", 0, 0, 0.2096], ["V", "2g", 0, 0, 0.404], ["Ru", "1d", 0.5, 0.5, 0.5], ["Ru", "2h", 0.5, 0.5, 0.1258], ["Ru", "2h", 0.5, 0.5, 0.3107]], "relaxed_in": "r²SCAN", "starting_structure": "a calculated one from the Open Quantum Materials Database"}, "values": {"magnetic_order": "antiferromagnetic", "kind_of_order_is_decided_in_this_method": false, "net_moment_μB_per_formula_unit": 0.0, "site_moments_μB": {"V1": [0.3, -0.3], "V2": [0.62, -0.62], "Ru1": [0.06, -0.06], "Ru2": [0.09, -0.09], "Ru3": [0.11, -0.11]}, "list_of_orders": [{"order": "parallel spins", "energy_meV_per_magnetic_atom": 0}, {"order": "the ground state's order (spins opposed in none of the V2–V2 pairs at 2.95 Å, none at 3.06 Å and all of the V1–V1 pairs at 6.68 Å)", "energy_meV_per_magnetic_atom": 0.2}, {"order": "spins opposed in none of the V2–V2 pairs at 2.95 Å, all at 3.06 Å and all of the V1–V1 pairs at 6.68 Å", "energy_meV_per_magnetic_atom": 5.4}]}, "ground_state": {"method": "r²SCAN", "program": "dft", "energy_above_hull_meV_per_atom": 23}, "notes_on_the_results": {"notes": ["By their coarse meshes of k-points, the list's energies can be several meV off.", "The magnetic order is undecided, since the lowest states are too close to rank with confidence. One of them has a net moment of 1.5 μB per formula unit, and the values are for another. Spins are parallel out to 12.56 Å, and opposed in all of the V2–V2 pairs at 12.88 Å and in none at 12.90 Å. That leaves out the V atoms with smaller moments. The spins form (001) layers 3.1 to 12.9 Å apart, two up and two down.", "This is the lowest state found from 28 collinear starts. The list's distances and energies, per magnetic atom, are from rougher runs with fewer k-points, on the structure relaxed from parallel spins. With the full k-points, and relaxed only where that promised a gain, this state lies 0.8 meV per magnetic atom below parallel spins. Relaxing this order promised next to no gain, so its structure is the one to which the parallel start relaxed. The list leaves out further states, from +6.7 up. The atoms that count as magnetic here are half of the V."]}}